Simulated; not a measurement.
{"step": "CH3N(CH2)CH3* → CH3N(CH)CH3* + H*", "face": "Co(0001)", "about": "Part of a network of reactions for the thermal atomic layer deposition of Co on itself. The slab was cut from the crystal at rev-vdW-DF2's lattice (a = 2.478, c = 4.003 Å), and is 6.0 Å thick, with its lowest 50% of atoms held. It's a magnet in rev-vdW-DF2, with up to 1.7 μB on an atom, and the learned potentials that proposed its structures take no spin. In rev-vdW-DF2's tests of this slab with Cl, CO and an adatom, a finer k-mesh than the energies' moved an energy of adsorption by up to 0.02 eV (1.2%), a wider cell (where the site was the same) by 0.01 eV (0.7%), and more held layers by 0.02 eV (0.9%), where the percentages are of those energies' mean size. r²SCAN+rVV10 makes the clean slab a stronger magnet than rev-vdW-DF2 does (1.80 μB an atom against 1.67), and can stand apart on it: counted from CH₄ and H₂, it puts a C atom 0.67 eV higher, against at most 0.13 on the pure metals without spin.", "method": "Plane-wave PAW DFT in our DFT code. rev-vdW-DF2 made the structures and vibrations, from starts that learned potentials proposed, and r²SCAN+rVV10, optB88-vdW and RPBE are single points on those structures. optB88-vdW is close kin to rev-vdW-DF2, so their agreement shows little, and RPBE has no dispersion, so it binds large fragments too weakly. A star marks what is adsorbed. Each fragment is alone in its cell on a clean face, where a film that grows is crowded and rough. Energies are electronic, with no zero-point energy unless they say so. The slab is Co64, with its lowest 32 atoms held, in a cell of 0.85 nm² by 22.5 Å, with a dipole correction. Its k-mesh is 2×2 shifted for structures and 3×3 shifted for energies, which are extrapolated from a Gaussian smearing of 0.2 eV. Each energy had a search for lower electronic states. rev-vdW-DF2's also tested for a magnet, and the other methods have spin only where it found one. Wavenumbers are with the slab held still, so by the reduced mass the stretch of a bond to one of its atoms is too low, by up to about half where that atom is much the lighter. Reactants and products are each at their lowest found, and apart, from runs that aren't among those timed here. Atoms count as bonded within 1.22 times the sum of their covalent radii plus 0.1 Å, and hollows of different stacking aren't told apart.", "search": "The learned potential PET-MAD began 18 scans and 40 guesses with the bonds half made, and refined the lowest, which it also tried at 24 other places. Another learned potential climbed from 32 copies of the lowest tops. DFT tried 4 of the lowest paths, and a lower one may exist. Moves between sites and conformers are taken to be faster than the step. One calculator jumped between all these structures, which is the likely cause of any warning on its trajectory's energy.", "known_errors": ["Against 15 barriers of small molecules on Ru, Rh, Ir and NiAl, derived from measurements (three are those of functionals that match molecular beams, one of them RPBE), the mean absolute error was 0.41 eV (46% of the mean size) in rev-vdW-DF2, 0.50 (55%) in r²SCAN+rVV10, 0.35 (39%) in optB88-vdW and 0.16 (18%) in RPBE. On average rev-vdW-DF2 put the 7 from the gas 0.56 eV (77%) too low, the 5 splittings on the surface 0.29 eV (31%) too low and the 3 recombinations 0.28 eV (22%) too high. In rev-vdW-DF2, 29 differences between them of over 0.2 eV (0.87 on average) were 58% off, and 86% had the right sign. So rev-vdW-DF2 missed our pass mark (0.2 eV and 25%, with differences under 50% off and 85% right in sign). RPBE met it. Trends between faces are barely tested. No measured case had a halogen, a precursor or a large ligand, or was on Mo or a silicide.", "A random 162 steps were searched again on PET-MAD alone, about three times as hard and from another seed. In rev-vdW-DF2 its top was over 0.1 eV lower (about 14% of a typical barrier) in 24, and that much higher in 11. Only 10 of the lower ones were converged saddles that lead to the products, and those were at most 0.5 eV lower.", "As a test of the program alone, VASP made r²SCAN+rVV10 single points on the same structures for 1099 steps of smaller fragments without spin. Its barriers differed from our DFT code's by a mean 0.004 eV (0.6% of their mean size), and by at most 0.03."], "outcome": "The top is a saddle that was converged on DFT's forces, with a negative curvature along its mode. DFT relaxations from its two sides gave the structures before and after it. Those could stop at 0.05 eV/Å, so either may be a shelf and no true minimum.", "top_above_the_reactants_eV": {"rev-vdW-DF2": 0.54, "r²SCAN+rVV10": 0.69, "optB88-vdW": 0.61, "RPBE": 0.65, "range": "0.15 eV, 24% of their mean size (0.15 eV without RPBE)"}, "reaction_energy_eV": {"rev-vdW-DF2": -0.05, "r²SCAN+rVV10": 0.03, "optB88-vdW": 0.02, "RPBE": 0.02, "range": "0.08 eV, of values near zero (0.08 eV without RPBE)", "signs": "too near zero to tell"}, "rates": {"about": "By transition-state theory, at kT/h over the highest in free energy of the top and the two sides, with no tunnelling, diffusion or count of equivalent paths. Where two fragments meet, a constant is per site, and is to be multiplied by both coverages. The adsorbate's atoms vibrate harmonically on a rigid slab, with imaginary modes and those under 50 cm⁻¹ raised to that, which understates the entropy of what is loosely bound.", "°C": [200, 300, 400], "forward": {"rev-vdW-DF2_zero_point_change_to_the_top_eV": -0.15, "rev-vdW-DF2_prefactor_over_the_top_at_300_°C_per_s": "7.5e+12", "log10_rate_constant_per_s": {"rev-vdW-DF2": [8.7, 9.5, 10.1], "r²SCAN+rVV10": [7.1, 8.1, 8.9], "optB88-vdW": [7.9, 8.8, 9.5], "RPBE": [7.5, 8.5, 9.2], "range": [1.6, 1.4, 1.2], "range_without_RPBE": [1.6, 1.4, 1.2]}}, "backward": {"rev-vdW-DF2_zero_point_change_to_the_top_eV": -0.02, "rev-vdW-DF2_prefactor_over_the_top_at_300_°C_per_s": "9.7e+12", "log10_rate_constant_per_s": {"rev-vdW-DF2": [6.9, 8.0, 8.8], "r²SCAN+rVV10": [6.0, 7.3, 8.2], "optB88-vdW": [6.8, 7.9, 8.7], "RPBE": [6.5, 7.7, 8.5], "range": [0.9, 0.7, 0.6], "range_without_RPBE": [0.9, 0.7, 0.6]}}}, "in_rev-vdW-DF2": {"apart": {"CH3N(CH2)CH3*": "C to 3 Co; N to 1 Co", "CH3N(CH)CH3*": "C to 3 Co; H to 1 Co; N to 1 Co", "H*": "H to 3 Co"}, "along_the_path": {"before": {"eV_against_the_top_on_the_structures_mesh": -0.51, "parting_C1–H2_Å": 1.11, "bonded": "C to 3 Co; N to 1 Co"}, "top": {"eV_against_the_top_on_the_structures_mesh": 0.0, "parting_C1–H2_Å": 1.64, "bonded": "C to 3 Co; H to 1 Co; N to 1 Co"}, "after": {"eV_against_the_top_on_the_structures_mesh": -0.6, "parting_C1–H2_Å": 2.86, "bonded": "C to 3 Co; H to 3 Co; H to 1 Co; N to 1 Co"}}, "at_the_top": {"bonds_to_the_slab_Å": {"C1–Co(s)": [1.89, 2.02, 2.02], "H2–Co(s)": [1.53], "N4–Co(s)": [2.07]}, "own_bonds_Å": {"C1–H3": 1.14, "C1–N4": 1.44, "N4–C5": 1.47, "N4–C9": 1.48}, "bader_charge_e": -0.33, "bader_charges_e": {"C1": -0.07, "N4": -0.98, "C5": 0.31, "C9": 0.3}, "work_function_eV": {"clean": 5.21, "with_it": 3.85}, "d_band_centre_of_the_bonded_atoms_when_clean_eV": -1.39, "moment_of_the_cell_μB": {"clean": 106.89, "with_it": 105.04}, "largest_move_of_a_slab_atom_Å": 0.15, "wavenumbers_cm-1": "826i 93 107 147 210 222 249 267 338 387 422 455 597 805 836 993 1009 1070 1099 1134 1203 1247 1375 1396 1411 1421 1431 1441 1779 2502 2883 2904 2944 2987 3021 3028", "structure_Å": "C1 0.00 0.00 1.41; H2 1.31 -0.96 1.60; H3 -0.81 -0.67 1.86; N4 0.11 1.21 2.17; C5 1.38 1.51 2.85; H6 1.45 2.59 3.04; H7 2.23 1.20 2.22; H8 1.44 0.95 3.80; C9 -1.03 1.53 3.05; H10 -1.04 2.61 3.25; H11 -1.97 1.26 2.53; H12 -0.95 0.96 3.99; Co(s) -1.34 -0.61 0.02; Co(s) 1.21 -0.63 0.11; Co(s) -0.07 1.57 0.14"}}, "run_times": ["a search for a fragment's poses with the learned potential PET-MAD (76 atoms): 554 s on 16 vCPUs (AMD EPYC).", "a search for a step's saddles with the learned potential PET-MAD (76 atoms): 873 s on 16 vCPUs (Intel Xeon).", "rev-vdW-DF2 search for a saddle and its ends in our DFT code, with the learned potential PET-MAD choosing the steps, 2 runs (76 atoms): 1,386 to 1,718 s each on 16 vCPUs (Intel Xeon).", "rev-vdW-DF2 relaxation of a slab in our DFT code (64 atoms): 82 s on 16 vCPUs (Intel Xeon).", "rev-vdW-DF2 single point on a slab in our DFT code, with a search for lower electronic states, 3 runs (64 to 76 atoms): 138 to 294 s each on 16 vCPUs (AMD EPYC, Intel Xeon).", "r²SCAN+rVV10 single point on a slab in our DFT code, with a search for lower electronic states, 2 runs (64 to 76 atoms): 241 to 1,213 s each on 16 vCPUs (AMD EPYC, Intel Xeon).", "optB88-vdW single point on a slab in our DFT code, with a search for lower electronic states, 2 runs (64 to 76 atoms): 277 to 328 s each on 16 vCPUs (AMD EPYC, Intel Xeon).", "RPBE single point on a slab in our DFT code, with a search for lower electronic states, 2 runs (64 to 76 atoms): 124 to 174 s each on 16 vCPUs (AMD EPYC).", "searches for saddles and their ends with a learned potential, and not DFT (76 atoms): 18 s on one shared H100.", "rev-vdW-DF2 force constants of an adsorbate by finite differences in our DFT code, 2 runs (76 atoms): 769 to 1,368 s each on 16 vCPUs (AMD EPYC, Intel Xeon)."]}